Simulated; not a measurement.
{"formula": "Na2MgCuH5", "space_group": "Cmc2_1", "property": "effective masses", "method": {"name": "r²SCAN without spin–orbit coupling or phonons, as the bare bands' conductivity masses, averaged over each edge's carriers at 300 K", "program": "The DFT code and BoltzTraP2 26.3.1", "known_error": "In our tests against HSE06 with spin–orbit coupling, r²SCAN's mean masses were 8% off for the electrons of 12 semiconductors and 13% off for the holes of nine, which were mostly too light."}, "notes": ["A carrier's mass is the harmonic mean over directions.", "The distance to the next band is the least at one k-point, among the states within 0.1 eV of the edge.", "Coordinates of k are in the reciprocal axes of the conventional cell.", "The remaining notes are on the crystal's structure and ground state.", "The gap in r²SCAN is typically 20 to 30% too narrow, by our tests."], "caution": "Some of these results are doubtful; see the notes after them.", "values": {"electron_mass_mₑ": 1.6, "electron_masses_by_direction_mₑ": {"along a": 0.74, "along b": 2.9, "along c": 6.3}, "electron_density_of_states_mass_mₑ": 4.2, "effective_density_of_conduction_states_at_300_K_per_cm3": 2.2e+20, "conduction_bottom_at": "near k = (0.43, 0, 0)", "distance_to_the_next_conduction_band_eV": 0.0, "hole_mass_mₑ": 1.4, "hole_masses_by_direction_mₑ": {"along a": 0.64, "along c": 1.9, "along b": 7.2}, "hole_density_of_states_mass_mₑ": 3.1, "effective_density_of_valence_states_at_300_K_per_cm3": 1.4e+20, "valence_top_at": "near k = (0.28, 1, 0)", "distance_to_the_next_valence_band_eV": 0.08}, "structure": {"cell": {"a": 3.021, "b": 13.45, "c": 10.112}, "sites": [["Na", "4a", 0, 0.0957, 0], ["Na", "4a", 0, 0.1274, 0.3204], ["Mg", "4a", 0, 0.1956, 0.6239], ["Cu", "4a", 0, 0.4387, 0.2502], ["H", "4a", 0, 0.0413, 0.664], ["H", "4a", 0, 0.2999, 0.9939], ["H", "4a", 0, 0.3176, 0.2615], ["H", "4a", 0, 0.3339, 0.649], ["H", "4a", 0, 0.4984, 0.8832]], "relaxed_in": "r²SCAN", "starting_structure": "a calculated one from the Alexandria database"}, "ground_state": {"method": "r²SCAN", "program": "dft", "energy_above_hull_meV_per_atom": 34, "magnetic_order": "none"}, "notes_on_the_results": {"notes": ["HSE06 puts the conduction bottom near k = (0.44, 0, 0.33), so the electrons' masses may differ from these."]}, "run_times": {"this_property": ["r²SCAN single point with band energies, 5 runs (18 atoms, 81 k-points): from 7 s (bands at 54 k-points) to 15 s (bands at 320 k-points) on 16 vCPUs, summing to 52 s.", "r²SCAN single point with band energies, 2 runs (18 atoms, 81 k-points): 10 s (bands at 2 k-points) and 20 s (bands at 44 k-points) on 4 vCPUs (Intel Xeon).", "BoltzTraP2, band interpolation and Boltzmann transport (18 atoms, 5 bands, 585 irreducible k-points): 17 s on 4 vCPUs (Intel Xeon).", "Together these used 17 vCPU-minutes."]}}